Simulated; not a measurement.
{"formula": "NaH", "space_group": "Fm-3m", "property": "lattice thermal conductivity", "of": {"temperature_K": 600}, "method": {"name": "the phonons' Boltzmann equation with three-phonon, four-phonon and isotope scattering, and wave-like tunnelling between branches, on forces from r²SCAN", "program": "The DFT code, phono3py 4.13 and FourPhonon 1.3, with our own scripts for the force constants", "known_error": "In our tests near 300 K, some in PBEsol, crystals that were too anharmonic for this method or had imaginary modes came out at 0.3 to 4 times the measured value."}, "notes": ["Wavevectors q are in the reciprocal axes of the conventional cell.", "The remaining notes are on the crystal's structure and ground state.", "The gap in r²SCAN is typically 20 to 30% too narrow, by our tests."], "caution": "Some of these results are doubtful; see the notes after them.", "structure": {"cell": {"a": 4.796}, "sites": [["Na", "4a", 0, 0, 0], ["H", "4b", 0.5, 0.5, 0.5]], "relaxed_in": "r²SCAN", "starting_structure": "a measured one from the Crystallography Open Database"}, "values": {"conductivity_W_per_m_K": null}, "ground_state": {"method": "r²SCAN", "program": "dft", "energy_above_hull_meV_per_atom": 0, "magnetic_order": "none"}, "notes_on_the_results": {"notes": ["The conductivity isn't settled, since in displacements as large as thermal motion's at 600 K the cubic forces are 31.9% of the harmonic ones, and we trust force constants of the lattice at rest only up to 30%. The fitted force constants give no imaginary phonon.", "Its phonons' widths are on average 13.5% of their frequencies, where we trust this perturbation theory only up to 8%. The solution itself came to 4.67 W/(m K), as a mean over directions. That and the figures below may be far off, and count as no values. In our tests, crystals that were too anharmonic mostly came out at 0.4 to 0.9 times their measured conductivities, but CuI at 4 times. The force constants were fitted to the forces in 72 randomly displaced supercells, with Born charges found by perturbation theory with r²SCAN.", "The heat capacity is 2.65 MJ/(m³ K). In displacements as large as classical thermal motion's, the cubic forces are 32% of the harmonic ones. The strongest bonds set that figure, which says little of a loosely held atom. Over all the modes, most of which carry little heat, the phonons' widths are on average 13.5% of their frequencies. Four-phonon collisions make 38% of the scattering of those that carry the heat.", "Half of the heat is carried by phonons below 117 cm⁻¹, and nine tenths below 187, in a spectrum that reaches 933 and whose widest gap runs from 244 to 540. Half is carried by free paths of over 8.0 nm, in modes that hold 3.1% of the heat capacity. Half is carried by phonons that are faster than 3.4 km/s, and half by those that live longer than 2.6 ps. These medians follow whichever modes still carry the heat, so more scattering can raise them.", "By frequency, 21% of the heat is carried below 50 cm⁻¹, and from there, in steps of 25 cm⁻¹, the shares are 9, 9, 16, 17, 15, 7 and 3%, with 4% above 225. By branch, counted from the lowest at each wavevector, they are 15, 45, 37, 1, 2 and 1%.", "These are the 8 modes with the largest shares of the heat on this mesh of 9,261 wavevectors, each with its number of equivalent wavevectors, its frequency, speed and lifetime, and their joint share: branch 3 at q = (1/21, 1/21, 1/21), ×8, 36 cm⁻¹, 6.2 km/s, 30 ps, 6.0%; branch 1 at q = (2/21, 0, 0), ×6, 27 cm⁻¹, 4.0 km/s, 59 ps, 3.5%; branch 2 at q = (2/21, 0, 0), ×6, 27 cm⁻¹, 4.0 km/s, 59 ps, 3.5%; branch 2 at q = (2/21, 2/21, 0), ×12, 38 cm⁻¹, 3.9 km/s, 30 ps, 2.9%; branch 3 at q = (2/21, 2/21, 0), ×12, 57 cm⁻¹, 5.9 km/s, 6.1 ps, 1.3%; branch 2 at q = (1/7, 1/21, 1/21), ×24, 43 cm⁻¹, 3.7 km/s, 8.3 ps, 1.3%; branch 3 at q = (1/7, 1/7, 1/21), ×24, 86 cm⁻¹, 5.6 km/s, 3.3 ps, 1.1%; branch 3 at q = (5/21, 1/7, 1/21), ×48, 112 cm⁻¹, 5.1 km/s, 2.0 ps, 1.1%. The modes nearest Γ also stand for the longer waves that the mesh misses, so their shares, and those of the lowest frequencies, depend on the mesh. The four-phonon rates are sampled at random, so the lifetime and share of a mode that is scattered mostly that way can be far off.", "It would be 113% higher without four-phonon scattering, the same with one isotope of each element, and 4% lower by relaxation times, which treat every collision as resisting the flow. The rise without four-phonon scattering is more than those collisions' share suggests, partly since it rests on modes with little other scattering, which are sampled coarsely. Tunnelling between modes gives 7% of it, or 0.31 W/(m K), which is left out of the shares of the heat above. Our own correction for the longest sound waves, which phono3py's mesh samples poorly, gives 7% of the conductivity. In grains of 100 nm, whose walls scatter every phonon, it is 3.84 W/(m K), or 82% as much. Of the heat in those grains, tunnelling aside, half is carried below 130 cm⁻¹ and nine tenths below 195, and the lowest three branches carry 95%. Tunnelling isn't calculated again for the mean values without four-phonon scattering, with one isotope of each element and in grains, but is held at 0.31 W/(m K).", "By the fitted force constants, the lowest optical mode at Γ is 540 cm⁻¹, with 96% of its kinetic energy on H; and the lowest mode of the waves that double the cell, at L, is 128 cm⁻¹, moving the atoms mostly across the wavevector, with 100% of its kinetic energy on Na.", "At 600 K its phonons are strongly damped. Heat then also shifts their frequencies, which is left out, and can change the value by a third or more. Hydrogen's zero-point motion is large, and its effect on the force constants is left out. In our test, r²SCAN gave LiH 1.5 times its measured conductivity, and NaH 3 times a pressed pellet's.", "A separate calculation of its harmonic spectrum, by frozen waves, found no imaginary mode at its own wavevectors.", "The remaining notes are on the crystal's structure and ground state.", "Its volume ends 5% smaller than in the measured structure from which it began, which is beyond the usual error."]}, "run_times": {"this_property": ["Drawing of randomly displaced supercells: 1 s on 4 vCPUs (AMD EPYC).", "r²SCAN single point, 72 runs: from 6 s (18 atoms, 24 k-points) to 15 s (32 atoms, 18 k-points) on 4 vCPUs (AMD EPYC), summing to 12 min.", "r²SCAN single point, 4 runs (30 atoms): from 7 s to 8 s (both of those: 32 k-points) on 16 vCPUs (AMD EPYC), summing to 29 s.", "r²SCAN DFPT permittivity and Born charges with their ground state (2 atoms, 7×7×7 k-mesh, further k-points of its own for the field's response): 6 s on 4 vCPUs (AMD EPYC).", "phono3py and FourPhonon, phonon Boltzmann transport with three-phonon scattering and randomly sampled four-phonon processes, after a fit of force constants to given forces (2 atoms, 9,261 three-phonon q-points): 1.7 min on 16 vCPUs (AMD EPYC).", "Together these used 82 vCPU-minutes."]}}